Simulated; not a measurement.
{"defect": "a vacancy of O", "place": "0.9 Å into the Si from interface 1, Si(001) under nitrided SiO₂", "stack": "nitrided SiO₂ on Si(001)", "series": ["the O vacancy in a stack of nitrided SiO₂ on Si(001), by its depth at interface 1, Si(001) under nitrided SiO₂"], "model": "The clean cell has 262 atoms and is 12.2 × 12.2 Å in the plane. It repeats 18 Å of Si and 12 Å of amorphous SiO₂, with no vacuum. In the plane the Si has r²SCAN's lattice constant (a = 5.444 Å). The film is one small, fully bonded network of about 2.3 g/cm³, which stands in for the glass. It has six N atoms near interface 1 and three near interface 2, but its band edges and permittivity are taken as the pure oxide's. The channel's atoms with one, two and three bonds to O or N number 4, 4 and 2 at interface 1, and 4, 6 and 1 at interface 2. The cell is one of 48 networks that were annealed by switching bonds under a model of springs, with five H atoms on chosen sorts of site. The learned potential PET-MAD relaxed the lowest, and r²SCAN chose among eight for a low energy, a clean gap, a small field in the channel and a usual density. The cell was aged until 47 anneals and pushes with PET-MAD proposed nothing that r²SCAN put 0.01 eV lower. r²SCAN then relaxed its atoms and its period. A real interface has many local structures, and this is only one.", "method": "Plane-wave PAW DFT in our DFT code, with waves that fade out about a cutoff of 510 eV and end at 561, the one k-point (¼, ¼, ¼) and 0.01 eV of Gaussian smearing. The meta-GGA r²SCAN and the screened hybrid HSE06 each relaxed all the atoms, at a fixed lattice. The learned potential PET-MAD, which knows no charge, relaxed 48 starts near this site and proposed 14 forms. Rough neutral single points, and then the relaxed states' orbitals, suggested which charges could be stable with the Fermi level between about -1.6 and 2.7 eV on HSE06's scale below. No charge past ±4 was tried, nor past ±2 in a cell that differs from the clean one only by an O atom or an added H. r²SCAN relaxed the likeliest forms, and some that were built by rule, with the charge +2, +1, 0, −1 or −2. In each charge that it held, it also relaxed any new form among the lowest two that another learned potential found from those forms and 32 or more distortions. That search had two rounds, whose starts and forms are counted together, repeats included. The second had more and other distortions, and handed up to twice as many forms to r²SCAN. HSE06 relaxed the lowest of them and further starts, with the charge 0, −1 or −2. Each charge's lowest state was then solved again, in every functional, with a free spin and a search for lower electronic states. A charge counts only if it stays at the defect. Its periodic images are removed by this study's own solution of Komsa and Pasquarello's model, with a Gaussian charge and a fitted dipole between layers of calculated permittivity, lined up at the far atoms. As a check, HSE06 relaxed each state again in a cell of twice the area, without that search. A layer's band edges are calculated apart, in the same functional on a k-mesh, and lined up by the potential at its inner atoms. They are the bulk material's, and lack a thin layer's confinement, though a monolayer's are those of the lone sheet. A crystal's have r²SCAN's shift from spin–orbit coupling, which nothing else has, and a glass's lie in the tails of its bands. No energy has vibrations or temperature.", "known_errors": "Against 10 measured levels of dangling bonds at Si and SiC under SiO₂, HSE06 was 0.58 eV off on average (28% of the gap). That failed our check, as it did no better between like cases than predicting no change. On Si its +1/0 levels were on average 0.31 eV too low (28%), and its 0/−1 levels 0.13 eV too high (12%). On SiC those of a C adatom over a second-layer C, which may not be the measured centre, were 2.01 eV too high (62%). Against 46 measured levels of main-group defects in bulk crystals, placed in the middle of such stacks' channels, HSE06 gave a value for 43, and was 0.13 eV off on average (7% of the gap). That missed our marks, but beat predicting no change between like cases. Against 24 measured levels of transition metals placed likewise, HSE06 was 0.18 eV off on average (13% of the gap). That passed our check. Against 9 measured levels in insulators, which are less surely assigned, HSE06 gave a value for 7, and was 0.54 eV off on average (8% of the insulator's calculated gap), mostly too low. That missed our marks, but beat predicting no change between like cases. Against 36 measured valence offsets at insulators, HSE06 was 0.73 eV off on average (36% of their size), mostly too low. That missed our marks, but beat predicting no change between like cases. HSE06's isotropic hyperfine couplings were a median of 22% from 9 measured ones. That missed our marks, but beat predicting no change between like cases. A 4×4 k-mesh moved r²SCAN's formation energies of seven defects by up to 0.03 eV (about 1%) in a stack on Si that is 12 Å wide, and a Si vacancy's by 0.18 eV (about 5%) in one of 11 Å. The search for forms had one round unless the method says two, and it can miss a lower one, above all in a glass. After one round, a harder search put some charge over 0.1 eV lower in r²SCAN in 18 of 70 random defects, by 0.55 eV on average (19% of those formation energies) and up to 1.3. After two, a third round did so in 8 of 50 others, by 0.47 eV on average (23% of those formation energies) and up to 1.0. A state with fewer than two unpaired electrons had our DFT code's light search for lower electronic states, and its standard one lowered none of 180 such states. In 139 defects, VASP's r²SCAN levels on the same structures differed by 0.02 eV on average (0.8% of the first layer's HSE06 gap).", "notes": ["At a level outside the gap of Si, one of the two charges would in time give its carrier to those bands. It stays at the defect here, since this thin cell's gap is wider or its own atoms hold it."], "conventions": "Edges, levels and orbitals count from each functional's own valence edge of Si, where that layer comes nearest to the defect. A formation energy has the Fermi level there, and exchanges atoms with O₂ molecules. Atoms keep their numbers in the clean stack. The near atoms' places count from the defect's centre, with z across the layers. Each is at its periodic image nearest that, so a bond may cross the cell's edge. An IAO charge is an atom's charge in our DFT code's intrinsic atomic orbitals. A distortion includes any shift of whole layers against each other, which so small a cell can exaggerate.", "the_site_in_the_clean_stack_in_HSE06": {"atoms": [{"atom": "O202", "bonds_angstrom": ["Si 1.632", "Si 1.632"], "bond_angles_degrees": [162.1], "iao_charge": -0.91}], "distances_between_its_neighbours_angstrom": [3.22]}, "band_edges_eV": {"HSE06": {"Si": {"valence": 0.0, "conduction": 1.13}, "amorphous SiO₂": {"valence": -3.81, "conduction": 3.66}}, "HISS": {"Si": {"valence": 0.0, "conduction": 1.41}, "amorphous SiO₂": {"valence": -4.31, "conduction": 4.23}}, "TASK": {"Si": {"valence": 0.0, "conduction": 1.0}, "amorphous SiO₂": {"valence": -3.62, "conduction": 4.88}}, "r²SCAN": {"Si": {"valence": 0.0, "conduction": 0.76}, "amorphous SiO₂": {"valence": -3.22, "conduction": 3.14}}, "G₀W₀ from HSE06, in the bulk crystal, on HSE06's scale, with no like correction to the defect's levels": {"known_error": "G₀W₀'s edges aren't shown to be better than the hybrids'. It has no vertex terms or vibrations, its gap of Si is 1.41 eV, or 26% over the 1.12 measured at room temperature, and a start from r²SCAN made seven crystals' gaps 6 to 15% narrower.", "Si": {"valence": -0.55, "conduction": 0.86}}}, "lowest held charges as the Fermi level rises through the gap of Si": {"HSE06": ["0"], "HISS": ["0"], "TASK": ["0"], "r²SCAN": ["0"]}, "charge_transition_levels": [{"charges": "0/−1", "eV": {"HSE06": 2.99, "HISS": 3.3, "TASK": 2.96, "r²SCAN": 2.62}, "against Si": {"over the conduction edge": ["HSE06", "HISS", "TASK", "r²SCAN"]}, "in_HSE06": {"both_charges_can_be_the_lowest": false, "mass_weighted_distortion_angstrom_root_u": 9.1, "note": "The two charges differ in their bonds, so the distortion and any relaxation energy include that rebonding, which may have a barrier.", "from the edges of Si, eV": {"over_valence": 2.99, "under_conduction": -1.87}, "from the edges of amorphous SiO₂, eV": {"over_valence": 6.81, "under_conduction": 0.67}, "at the fixed atoms of charge −1": {"vertical_level_eV": 0.62, "relaxation_energy_eV": 2.37}, "eV in a cell of twice the area": 3.0}}, {"charges": "0/−2", "eV": {"HSE06": 2.26, "HISS": 2.6, "TASK": 2.18, "r²SCAN": 1.92}, "against Si": {"over the conduction edge": ["HSE06", "HISS", "TASK", "r²SCAN"]}, "in_HSE06": {"both_charges_can_be_the_lowest": true, "mass_weighted_distortion_angstrom_root_u": 9.2, "note": "The two charges differ in their bonds, so the distortion and any relaxation energy include that rebonding, which may have a barrier.", "from the edges of Si, eV": {"over_valence": 2.26, "under_conduction": -1.13}, "from the edges of amorphous SiO₂, eV": {"over_valence": 6.07, "under_conduction": 1.4}, "eV in a cell of twice the area": 2.25}}, {"charges": "−1/−2", "eV": {"HSE06": 1.52, "HISS": 1.9, "TASK": 1.41, "r²SCAN": 1.22}, "against Si": {"over the conduction edge": ["HSE06", "HISS", "TASK", "r²SCAN"]}, "in_HSE06": {"both_charges_can_be_the_lowest": false, "mass_weighted_distortion_angstrom_root_u": 2.4, "from the edges of Si, eV": {"over_valence": 1.52, "under_conduction": -0.39}, "from the edges of amorphous SiO₂, eV": {"over_valence": 5.33, "under_conduction": 2.14}, "at the fixed atoms of charge −2": {"vertical_level_eV": 1.17, "relaxation_energy_eV": 0.35}, "eV in a cell of twice the area": 1.5}}], "U = E(q+1) + E(q−1) − 2E(q), in eV, by q": {"−1": {"HSE06": -1.47, "HISS": -1.4, "TASK": -1.55, "r²SCAN": -1.4}}, "charge_states": [{"charge": "0", "formation_energy_eV": {"HSE06": 4.51, "HISS": 4.92, "r²SCAN": 4.67}, "in_HSE06": {"net_spin_moment_mu_B": 0, "atoms": [{"atom": "Si125", "bonds_angstrom": {"O234": 1.643, "Si115": 2.381, "Si114": 2.386, "Si122": 2.545}, "bond_angles_degrees": [103.8, 108.3, 108.8, 110.3, 112.0, 113.4], "iao_charge": 0.57, "iao_charge_in_the_clean_stack": 1.07}, {"atom": "Si122", "bonds_angstrom": {"N137": 1.795, "Si111": 2.386, "Si116": 2.408, "Si125": 2.545}, "bond_angles_degrees": [99.7, 103.4, 111.7, 111.7, 112.4, 117.2], "iao_charge": 0.39, "iao_charge_in_the_clean_stack": 0.95}], "distances_across_the_defect_angstrom": {"Si125–Si122": 2.54}, "new_bonds_angstrom": {"Si122–Si125": 2.54}, "largest_move_of_a_host_atom_angstrom": {"within 5 Å": 0.41, "beyond": 0.08}, "included_correction_for_periodic_images_eV": 0.0, "near_atoms_angstrom": {"Si125": [0.34, -1.14, -0.31], "Si122": [-0.44, 1.28, -0.21], "O234": [0.43, -1.82, 1.18], "N137": [-0.68, 2.0, 1.42], "Si172": [0.4, 1.4, 2.65], "O201": [1.87, 1.33, 2.01], "Si111": [-2.48, 1.1, -1.43], "Si115": [2.38, -1.24, -1.53], "O250": [0.02, -0.1, 3.12], "Si116": [1.24, 2.46, -1.47], "Si114": [-1.17, -2.44, -1.63], "Si163": [0.08, -1.67, 2.75], "Si105": [1.87, 0.64, -2.89], "Si102": [-1.91, -0.64, -2.94], "O207": [3.54, 1.13, -0.01], "O235": [-2.98, -2.53, 0.96], "Si162": [3.34, 1.72, 1.5]}}, "change of HSE06's formation energy in a cell of twice the area, eV": -0.01, "higher_forms_without_the_electronic_search": {"r²SCAN": [{"eV_higher": 1.83, "net_spin_moment_mu_B": 2}]}}, {"charge": "−1", "formation_energy_eV": {"HSE06": 7.5, "HISS": 8.22, "r²SCAN": 7.29}, "in_HSE06": {"net_spin_moment_mu_B": 1, "atoms": [{"atom": "Si125", "bonds_angstrom": {"O234": 1.692, "Si114": 2.371, "Si115": 2.373}, "bond_angles_degrees": [98.5, 103.7, 107.2], "iao_charge": 0.23, "iao_charge_in_the_clean_stack": 1.07}, {"atom": "Si122", "bonds_angstrom": {"N137": 1.771, "Si111": 2.356, "Si116": 2.36}, "bond_angles_degrees": [115.7, 117.5, 117.6], "iao_charge": 0.39, "iao_charge_in_the_clean_stack": 0.95}], "distances_across_the_defect_angstrom": {"Si125–Si122": 4.45}, "largest_move_of_a_host_atom_angstrom": {"within 5 Å": 1.17, "beyond": 0.11}, "hirshfeld_spins": {"Si122": 0.55}, "hyperfine_couplings_MHz": [{"atom": "Si122", "isotope": "Si-29", "isotropic": -315.4, "principal_values": [-457.9, -246.2, -242.2]}, {"atom": "Si101", "isotope": "Si-29", "isotropic": -50.4, "principal_values": [-59.4, -46.6, -45.3]}, {"atom": "Si103", "isotope": "Si-29", "isotropic": -44.9, "principal_values": [-53.5, -41.2, -40.0]}, {"atom": "Si116", "isotope": "Si-29", "isotropic": -16.2, "principal_values": [-20.0, -15.9, -12.8]}], "localised_orbitals": [{"eV": 0.16, "spin": "up", "filling": 1.0, "share_on_the_near_atoms": 0.69, "largest_shares": {"Si122": 0.41}}, {"eV": 0.67, "spin": "up", "filling": 1.0, "share_on_the_near_atoms": 0.73, "largest_shares": {"Si125": 0.38, "Si115": 0.08, "Si114": 0.07}}, {"eV": 0.67, "spin": "down", "filling": 1.0, "share_on_the_near_atoms": 0.73, "largest_shares": {"Si125": 0.39, "Si115": 0.08, "Si114": 0.08, "O234": 0.06}}], "included_correction_for_periodic_images_eV": 0.06, "near_atoms_angstrom": {"Si122": [-0.5, 1.61, -0.22], "O234": [0.39, -1.68, 1.12], "N137": [-0.68, 2.17, 1.45], "Si125": [0.84, -2.64, -0.2], "Si172": [0.38, 1.46, 2.64], "Si111": [-2.48, 1.11, -1.41], "O201": [1.86, 1.39, 2.03], "O250": [-0.03, -0.04, 3.09], "Si115": [2.34, -1.36, -1.52], "Si163": [0.07, -1.61, 2.68], "Si116": [1.27, 2.49, -1.49], "Si114": [-1.05, -2.54, -1.63], "Si105": [1.86, 0.58, -2.82], "Si102": [-1.83, -0.68, -2.85], "O207": [3.49, 1.09, -0.04], "O235": [-2.99, -2.48, 0.9], "Si162": [3.32, 1.73, 1.46]}}, "change of HSE06's formation energy in a cell of twice the area, eV": 0.0}, {"charge": "−2", "formation_energy_eV": {"HSE06": 9.02, "HISS": 10.12, "r²SCAN": 8.51}, "in_HSE06": {"net_spin_moment_mu_B": 0, "atoms": [{"atom": "Si125", "bonds_angstrom": {"O234": 1.681, "Si114": 2.372, "Si115": 2.372}, "bond_angles_degrees": [97.2, 104.6, 107.7], "iao_charge": 0.25, "iao_charge_in_the_clean_stack": 1.07}, {"atom": "Si122", "bonds_angstrom": {"N137": 1.83, "Si111": 2.367, "Si116": 2.39}, "bond_angles_degrees": [106.7, 110.1, 112.0], "iao_charge": 0.08, "iao_charge_in_the_clean_stack": 0.95}], "distances_across_the_defect_angstrom": {"Si125–Si122": 4.19}, "largest_move_of_a_host_atom_angstrom": {"within 5 Å": 1.24, "beyond": 0.11}, "localised_orbitals": [{"eV": 0.92, "spin": "both", "filling": 1.0, "share_on_the_near_atoms": 0.73, "largest_shares": {"Si125": 0.22, "Si122": 0.17, "O234": 0.06, "Si114": 0.05}}, {"eV": 1.24, "spin": "both", "filling": 1.0, "share_on_the_near_atoms": 0.72, "largest_shares": {"Si122": 0.27, "Si125": 0.18, "Si116": 0.05, "Si111": 0.04}}], "included_correction_for_periodic_images_eV": 0.26, "near_atoms_angstrom": {"Si122": [-0.41, 1.29, -0.12], "O234": [0.45, -1.83, 1.15], "N137": [-0.66, 2.15, 1.48], "Si125": [0.86, -2.7, -0.22], "Si111": [-2.41, 1.17, -1.38], "Si172": [0.39, 1.44, 2.65], "O250": [0.01, -0.08, 3.08], "Si115": [2.32, -1.36, -1.52], "Si116": [1.17, 2.49, -1.45], "Si163": [0.09, -1.65, 2.69], "Si114": [-1.04, -2.52, -1.63], "O201": [1.91, 1.4, 2.13], "Si105": [1.84, 0.62, -2.8], "Si102": [-1.84, -0.64, -2.82], "O207": [3.46, 1.08, -0.02], "O235": [-2.98, -2.5, 0.91], "Si162": [3.33, 1.73, 1.47]}}, "change of HSE06's formation energy in a cell of twice the area, eV": -0.02, "higher_forms_without_the_electronic_search": {"r²SCAN": [{"eV_higher": 0.16, "net_spin_moment_mu_B": 0}]}}], "to_add_to_HSE06's_formation_energies_eV": {"with O from amorphous SiO₂ that is in equilibrium with the element Si": -4.29}, "charges_tried_and_not_held": {"r²SCAN": {"+2": "a hole lay in the stack's own filled states, wholly or in part", "+1": "a hole lay in the stack's own filled states, wholly or in part"}}, "agreement_of_the_functionals": {"formation_energies_of_one_sign": "3 of 3"}, "run_times": ["r²SCAN relaxation in our DFT code, 18 runs (261 to 262 atoms): 54 to 679 s each on 16 vCPUs (AMD EPYC, AMD EPYC 9755, Intel Xeon).", "search of the defect's forms with the learned potential PET-MAD, 2 runs (261 atoms): 327 to 415 s each on 16 vCPUs (AMD EPYC).", "r²SCAN single point with a search for lower states in our DFT code, 4 runs (261 to 262 atoms): 115 to 446 s each on 16 vCPUs (AMD EPYC, Intel Xeon, Intel Xeon 6975P-C).", "r²SCAN rough single points on the proposed forms in our DFT code, 2 runs (261 atoms): 113 to 387 s each on 16 vCPUs (AMD EPYC, Intel Xeon).", "relaxations with a learned potential, and not DFT, 6 runs (261 atoms): 5 to 12 s each on one shared H100.", "HSE06 relaxation in our DFT code, 2 runs (262 to 524 atoms): 19 to 30 s each on one H200.", "HSE06 single point with a search for lower states in our DFT code (262 atoms): 33 s on one H200.", "HSE06 relaxation in our DFT code, 3 runs (261 atoms): 444 to 858 s each on 16 vCPUs (AMD EPYC 9755, Intel Xeon, Intel Xeon 6975P-C).", "HSE06 single point with a search for lower states in our DFT code, 5 runs (261 atoms): 569 to 1,987 s each on 32 vCPUs (AMD EPYC, Intel Xeon).", "HISS single point with a search for lower states in our DFT code, 3 runs (261 atoms): 524 to 817 s each on 32 vCPUs (AMD EPYC).", "HISS single point with a search for lower states in our DFT code (262 atoms): 62 s on one H200.", "TASK single point with a search for lower states in our DFT code, 4 runs (261 to 262 atoms): 135 to 399 s each on 16 vCPUs (AMD EPYC, Intel Xeon).", "HSE06 relaxation in our DFT code, 3 runs (523 atoms): 35 to 77 s each on one H100."]}